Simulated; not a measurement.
{"formula": "MoOCl3", "space_group": "P2_1/c", "property": "relaxed structure and formation energy", "method": {"name": "r²SCAN+U+rVV10 (U = 2.7 eV on Mo)", "program": "dft", "known_error": "On oxides and halides with a U in our tests, it missed measured formation enthalpies by 0.03 eV per atom and volumes by 2% on average. Its competing phases and elements may have used one too. Put on one zero, their energies agreed within 0.13 meV per atom in nine of ten, but about one magnetic run in fifty ended in another state."}, "notes": ["The hull is built from a list of measured and predicted phases of these elements, in the same method. Most of those were relaxed by a learned potential and then loosely by DFT, which in a few left the potential's cell as it was.", "The energies of the metals with a U, and of O₂, F₂ and Cl₂, each have a shift that is fitted to measured formation enthalpies.", "A label such as Cl1 counts that element's sites, in the structure's order.", "The formation energy is relative to Mo's fitted energy, O₂'s fitted energy and Cl₂'s fitted energy.", "A real form can lie above another if it is made at high pressure or temperature. DFT can also misrank two forms, as r²SCAN puts rutile above anatase, and hcp Co above bcc.", "r²SCAN+U+rVV10 can choose the wrong magnetic order, or give one to a crystal that really has none.", "A U can give moments to a compound with one d electron that really has none, as it does the metal SrVO₃, and VO₂, whose ions really pair."], "caution": "Some of these results are doubtful; see the notes after them.", "structure": {"cell": {"a": 5.664, "b": 13.389, "c": 6.04, "beta": 92.32}, "sites": [["Mo", "4e", 0.0132, 0.1585, 0.3077], ["O", "4e", 0.1795, 0.5767, 0.1056], ["Cl", "4e", 0.1917, 0.6908, 0.5557], ["Cl", "4e", 0.2739, 0.1829, 0.6162], ["Cl", "4e", 0.289, 0.0622, 0.1413]], "relaxed_in": "r²SCAN+U+rVV10 (U = 2.7 eV on Mo)", "before_relaxation": {"source": "a measured one from the Crystallography Open Database", "space_group": "P2_1/c", "cell": {"a": 5.732, "b": 13.34, "c": 6.029, "beta": 93.79}, "sites": [["Mo", "4e", 0.026, 0.1608, 0.2981], ["O", "4e", 0.1544, 0.5808, 0.1022], ["Cl", "4e", 0.1784, 0.6921, 0.5585], ["Cl", "4e", 0.2767, 0.1844, 0.6119], ["Cl", "4e", 0.2977, 0.0631, 0.1425]]}}, "values": {"formation_energy_eV_per_atom": -1.24, "energy_above_hull_meV_per_atom": 27, "band_gap_eV": 2.53, "gap_is_direct": true, "least_direct_gap_eV": 2.53, "density_g_per_cm3": 3.17, "volume_Å3_per_atom": 22.88, "magnetic_order": "antiferromagnetic", "kind_of_order_is_decided_in_this_method": false, "net_moment_μB_per_formula_unit": 0.0, "dimensions_of_bonding": 1, "is_polar": false, "nearest_neighbours_Å": {"Mo–O": 1.65, "Mo–Cl": 2.29}, "neighbours": {"Mo": "1 O at 1.65 Å and 5 Cl (4 at 2.29 to 2.48 and 1 at 2.86 Å) [MoOCl₅ octahedron, uneven bonds, angles 75 to 104°]", "O": "1 Mo at 1.65 Å", "Cl1": "2 Mo at 2.48 Å (103° apart)", "Cl2": "2 Mo at 2.35 and 2.86 Å (96° apart)", "Cl3": "1 Mo at 2.29 Å"}, "shortest_distances_of_other_pairs_Å": {"Mo–Mo": 3.89}, "lowest_mixture_of_other_formulas": [{"formula": "MoOCl4", "space_group": "P-1", "share_of_atoms": 0.4, "formation_energy_eV_per_atom": -1.061, "structure_is_from": "the Materials Project"}, {"formula": "MoO2Cl2", "space_group": "Cc", "share_of_atoms": 0.333, "formation_energy_eV_per_atom": -1.425, "structure_is_by_analogy": true}, {"formula": "MoCl3", "space_group": "C2/m", "share_of_atoms": 0.267, "formation_energy_eV_per_atom": -1.308, "structure_is_from": "the Materials Project"}], "energy_above_that_mixture_meV_per_atom": 8}, "measured": ["Measured at an unlisted temperature: a = 5.732 Å, b = 13.340 Å, c = 6.029 Å and β = 93.79° (Drew and Tomkins, Journal of the Chemical Society A: Inorganic, Physical, Theoretical, page 22, 1970; COD 1527307). The relaxed volume is 0.5% smaller. In the measured cell, the relaxed fractional coordinates put every atom within 0.16 Å of its measured place.", "Measured: density 3.151 g/cm³ (monoclinic, single crystal, X-ray density, X-ray diffraction).", "Measured on MoOCl3 (phase not stated): formation enthalpy -623.08 kJ/mol, or -1.2916 eV/atom.", "Measured on MoOCl3 (phase not stated): formation enthalpy -623.08 kJ/mol."], "notes_on_the_results": {"notes": ["DFT reaches this structure both by itself and after a learned potential has taken the relaxation's first steps. No distortion of lower symmetry was looked for, except any that an order of spins or orbitals brings, so the crystal may be unstable against one.", "Through its 1 O and 5 Cl, Mo shares edges with 2 Mo.", "The strongest bonds, judged by their lengths, form chains, and the shortest contact between those is O–O at 3.13 Å.", "The crystal lies 27 meV per atom above another structure of this formula, one from our own calculations in space group P-42_1m. That structure has a formation energy of −1.267 eV per atom and 22.3 Å³ per atom, and is listed with 20 atoms in its primitive cell. On its own mesh of k-points, that structure's gap is 1.5 eV in r²SCAN+U+rVV10 (a full calculation may find another magnetic order, and a gap that differs by about 1 eV).", "The magnetic order is undecided, since the lowest states are too close to rank with confidence.", "The gap depends on the order: in r²SCAN+U+rVV10 and on the same k-points, another state, with a net moment of 1.0 μB per formula unit, has a gap that is 0.06 eV narrower.", "Occupations of the d shells' natural orbitals, out of 1 for each spin, with U = 2.7 eV on Mo: Mo, majority 0.98, 0.45, 0.42, 0.40, 0.39 and minority 0.41, 0.40, 0.34, 0.33, 0.17.", "The electrons with a U may settle in several states, and this is the lowest that a search found in this cell.", "The band gap is direct, at the zone-boundary point k = (0.5, 0.5, 0). Here k is in the reciprocal axes of the conventional cell.", "The gap in r²SCAN+U+rVV10 may be too narrow, but a U on Mo or W can also open a gap in a crystal that is really a metal."]}, "run_times": {"relaxation_and_ground_state": ["r²SCAN+U+rVV10 single point, 23 runs (spin-polarised): from 7 s (20 atoms, 18 k-points) to 24 s (80 atoms, 6 k-points, light settings) on 16 vCPUs (AMD EPYC), summing to 5.1 min.", "r²SCAN+U+rVV10 single point, 3 runs (20 atoms, light settings): from 12 s (24 k-points) to 24 s (12 k-points, spin-polarised) on 4 vCPUs (AMD EPYC), summing to 58 s.", "r²SCAN+U+rVV10 search for the lowest filling of the orbitals, 3 runs (20 atoms, 8 k-points, spin-polarised, light settings): 39 to 90 s each on 4 vCPUs (AMD EPYC), summing to 3.5 min.", "r²SCAN+U+rVV10 relaxation, 5 runs (20 atoms, spin-polarised): from 16 s (16 k-points, 6 steps) to 67 s (80 k-points, 4 steps) on 16 vCPUs (AMD EPYC), summing to 3.1 min.", "r²SCAN+U+rVV10 single point with band energies, 2 runs (20 atoms, 80 k-points, spin-polarised): 37 s (bands at 7 k-points) and 59 s (bands at 65 k-points) on 16 vCPUs (AMD EPYC).", "Together these used 2.9 vCPU-hours."]}}